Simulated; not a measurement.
{"formula": "RuSe2", "space_group": "Pa-3", "property": "relaxed structure and ground state", "method": {"name": "r²SCAN+D4", "program": "dft", "in_general": "The crystal is relaxed with density functional theory in a plane-wave PAW code, using r²SCAN+D4, with spin. That is r²SCAN, a meta-GGA functional, with the D4 correction for dispersion forces. DFT starts from a learned potential's guess (PET-MAD or PET-OMat) where that lies near the starting structure, and from the starting structure too where the guess goes far. A few collinear magnetic orders are tried wherever a moment survives, and the relaxation keeps the starting symmetry unless such an order lowers it. All this is at 0 K, for perfectly ordered crystals, without zero-point energy, spin–orbit coupling or a Hubbard U. D4 adds an attraction between pairs of atoms, whose strength goes by their elements, their numbers of neighbours and their estimated charges, and a term for triples. For many elements the pairs' strength can change abruptly with the number of neighbours, which put steps of up to 40 meV per atom in the energies of their measured crystals as we scaled the cells. Such steps turned up with Be, Na, Mg, K, Ca, Cr, Mn, Fe, Co, Ni, Rb, Sr, Tc, Ru, Pd, In, Sn, Cs, Ba, Eu, Re, Os, Tl and Pb, though seldom with some of them. Smaller ones, of up to about 7 meV per atom, also turned up with some of the other elements, most often Mo and W."}, "notes": ["The dispersion term of r²SCAN+D4 can change abruptly with an atom's number of neighbours. As we scaled measured crystals' cells, this put steps of up to 19 meV per atom in the energies of some with Ru. We didn't check this crystal or its elements' references for such a step. One could make its cell and energy wrong."], "values": {"volume_Å3_per_atom": 17.58, "density_g_per_cm3": 8.16, "formation_energy_eV_per_atom": -0.555, "band_gap_eV": 0.5, "least_direct_gap_eV": 0.81, "magnetic_order": "none"}, "structure": {"cell": {"a": 5.953}, "sites": [["Ru", "4a", 0, 0, 0], ["Se", "8c", 0.3803, 0.3803, 0.3803]], "relaxed_in": "r²SCAN+D4", "starting_structure": "a measured one from the Crystallography Open Database", "before_relaxation": {"space_group": "Pa-3", "cell": {"a": 5.934}, "sites": [["Ru", "4a", 0, 0, 0], ["Se", "8c", 0.3807, 0.3807, 0.3807]]}}, "measured": ["Measured at an unlisted temperature: a = 5.934 Å (Lutz et al., Acta Crystallographica C, 1990; COD 9014395). The relaxed volume is 1.0% larger. In the measured cell, the relaxed fractional coordinates put every atom within 0.01 Å of its measured place."], "notes_on_the_results": {"notes": ["Relaxed RuSe₂: space group Pa-3, 12 atoms in the primitive cell, 17.58 Å³ per atom, 8.16 g/cm³", "Neighbours: Ru has 6 Se at 2.48 Å [RuSe₆ octahedron, angles 85 to 95°]. Se has 1 Se at 2.47 Å and 3 Ru at 2.48 Å.", "Formation energy: −0.555 eV per atom, from hcp Ru (space group P6_3/mmc) and trigonal Se (space group P3_121).", "Magnetism: no moments survive from a start with parallel spins.", "Band gap (r²SCAN+D4): 0.50 eV, indirect, from a point near k = (0.41, 0, 0) to Γ. The least direct gap is 0.81 eV, at Γ. Here k is in the reciprocal axes of the conventional cell."]}, "run_times": {"this_calculation": ["r²SCAN+D4 single point, 3 runs (12 atoms): from 8 s (256 k-points) to 9 s (54 k-points, spin-polarised) on 4 vCPUs, summing to 25 s.", "r²SCAN+D4 relaxation (12 atoms, 5×5×5 k-mesh, 6 steps): 11 s on 4 vCPUs (Intel Xeon).", "r²SCAN+D4 single point with band energies, 2 runs (12 atoms, 108 k-points): 6 s (bands at 15 k-points) and 13 s (bands at 66 k-points) on 4 vCPUs.", "Together these used 3.7 vCPU-minutes."]}}